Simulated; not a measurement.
{"formula": "OsP2", "space_group": "Pnnm", "property": "relaxed structure and ground state", "method": {"name": "OFR2", "program": "VASP 6.6.1", "in_general": "The crystal is relaxed with density functional theory in VASP, a plane-wave PAW code, using OFR2, a meta-GGA functional that takes the density's Laplacian in place of the orbitals' kinetic energy, with spin. DFT starts from a learned potential's guess (PET-MAD or PET-OMat) where that lies near the starting structure, and from the starting structure too where the guess goes far. A few collinear magnetic orders are tried wherever a moment survives, and the relaxation keeps the starting symmetry unless such an order lowers it. All this is at 0 K, for perfectly ordered crystals, without zero-point energy, spin–orbit coupling, a Hubbard U or long-range dispersion forces. VASP gives the energies, forces and stresses, and our own optimiser moves the atoms and the cell, with the stress corrected for the finite cutoff. In our tests 14 of 17 magnets with up to four atoms gave a result, for 4 to 38 core-hours each, and most larger ones hadn't after three hours on 16 CPUs. Its stress missed its energy's slope by enough to move the volumes of elemental H, Mn and Fe by 4 to 5%, and its forces on Zr were noisy by up to 0.08 eV/Å. Two elements that it doesn't take here converged in it to energies that seem too low by over 0.1 eV per atom, and a compound could do the same.", "caveats": ["In our tests this functional took one or more elements, which it isn't run on, to energies that seem too low by over 0.1 eV per atom. A compound could do the same."]}, "values": {"volume_Å3_per_atom": 14.71, "density_g_per_cm3": 9.49, "formation_energy_eV_per_atom": -0.559, "band_gap_eV": 0.8, "least_direct_gap_eV": 1.1, "magnetic_order": "none"}, "structure": {"cell": {"a": 5.098, "b": 5.901, "c": 2.933}, "sites": [["Os", "2a", 0, 0, 0], ["P", "4g", 0.1635, 0.3721, 0]], "relaxed_in": "OFR2", "starting_structure": "a measured one from the Crystallography Open Database", "before_relaxation": {"space_group": "Pnnm", "cell": {"a": 5.101, "b": 5.902, "c": 2.918}, "sites": [["Os", "2a", 0, 0, 0], ["P", "4g", 0.1634, 0.3723, 0]]}}, "measured": ["Measured at an unlisted temperature: a = 5.101 Å, b = 5.902 Å and c = 2.918 Å (Acta Chemica Scandinavica A 31, 253, 1977; COD 9009916). The relaxed volume is 0.4% larger. In the measured cell, the relaxed fractional coordinates put every atom within 0.01 Å of its measured place."], "notes_on_the_results": {"notes": ["Relaxed OsP₂: space group Pnnm, 6 atoms in the primitive cell, 14.71 Å³ per atom, 9.49 g/cm³", "Neighbours: Os has 6 P (2 at 2.35 and 4 at 2.38 Å) and 2 Os at 2.93 Å [OsP₆ octahedron, angles 76 to 104°]. P has 1 P at 2.25 Å and 3 Os (1 at 2.35 and 2 at 2.38 Å).", "Formation energy: −0.559 eV per atom, from hcp Os (space group P6_3/mmc) and black P (space group Cmce; measured enthalpies usually start from red P or else from white P, which lies higher).", "Magnetism: no moments survive from a start with parallel spins.", "Band gap (OFR2): 0.80 eV, indirect, from a point near k = (0, 0.37, 0.19) to a point near k = (0, 0, 0.15). The least direct gap is 1.10 eV, at a point near k = (0, 0, 0.06). Here k is in the reciprocal axes of the conventional cell."]}, "run_times": {"this_calculation": ["The learned potential PET-MAD, first guess at the structure, which DFT may not use (6 atoms): 11 s on 4 vCPUs (AMD EPYC).", "VASP, OFR2 single point, 3 runs (6 atoms): from 53 s (256 k-points) to 81 s (60 k-points, spin-polarised, light settings) on 4 vCPUs, summing to 3.2 min.", "The learned potential PET-OMat, finite-difference Hessian to precondition DFT's relaxation, 2 runs (6 atoms): 8 to 10 s each on 4 vCPUs (AMD EPYC).", "VASP, OFR2 relaxation (6 atoms, 108 k-points, 4 steps): 2.1 min on 4 vCPUs (Intel Xeon).", "VASP, OFR2 relaxation (6 atoms, 224 k-points, 3 steps): 68 s on 16 vCPUs (Intel Xeon).", "VASP, OFR2 single point with band energies (6 atoms, 224 k-points, bands at 304 k-points): 2.4 min on 16 vCPUs (AMD EPYC).", "Together these used 79 vCPU-minutes."]}}